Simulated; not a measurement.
{"formula": "La4PdAu3", "space_group": "Pmm2", "property": "surface energy and work function", "of": {"face": "(0 1 1)", "terminations": ["half a plane of Au, with Au at 0.76 Å and La at 0.96 Å beneath it as cut", "half a plane of Au, with La at 0.25 Å beneath it as cut"]}, "method": {"name": "r²SCAN on a slab", "program": "dft", "known_error": "In our r²SCAN tests, work functions were 0.2 eV too low on average and up to 0.7 (37 faces of 16 crystals), and five elements' mean surface energies within 21% of measurement; compounds' are untested."}, "notes": ["The surface stress is rough: in our test on one face of a metal, it went from 0.8 to 1.9 N/m with the mesh and the thickness.", "The cut leaves half of one plane on each side, and a face that ends in a whole plane can have very different values.", "The cut breaks 19.2 La–Au (3.15 to 3.30 Å), 8.1 La–La (3.85 to 4.03 Å), 4.0 La–Pd (3.15 Å), 2.0 Au–Au (3.12 Å) and 2.0 Pd–Au (3.10 Å) bonds per nm², for the two new faces together.", "The slab's two sides differ, so its energy and stress are their means, and any pair of numbers is in the order of the terminations.", "The slab is bare and stoichiometric. A learned potential (PET-OMat) chose its cut and starting positions, from which r²SCAN relaxed it, with its middle held. A reconstruction may have been missed, and no other thickness was tried.", "The values leave out spin–orbit coupling."], "structure": {"cell": {"a": 3.987, "b": 4.766, "c": 11.456}, "sites": [["La", "1a", 0, 0, 0], ["La", "1b", 0, 0.5, 0.277], ["La", "1c", 0.5, 0, 0.5118], ["La", "1d", 0.5, 0.5, 0.7757], ["Pd", "1a", 0, 0, 0.7287], ["Au", "1b", 0, 0.5, 0.5563], ["Au", "1c", 0.5, 0, 0.2291], ["Au", "1d", 0.5, 0.5, 0.0528]], "relaxed_in": "r²SCAN", "starting_structure": "a calculated one from the Alexandria database", "slab": {"atoms": 48, "thickness_A": 13.2, "surface_cell": {"a": 3.99, "b": 24.82, "gamma": 90.0}}}, "values": {"mean_surface_energy_J_per_m2": 1.12, "work_function_eV": [3.39, 2.84], "mean_tensile_surface_stress_averaged_over_directions_N_per_m": 0.4, "outer_atoms_move_out_from_slab_middle_A": [{"Au": -0.17}, {"Au": -0.22}]}, "ground_state": {"method": "r²SCAN", "program": "dft", "energy_above_hull_meV_per_atom": 4, "magnetic_order": "none"}, "notes_on_the_results": {"notes": ["Another cut of this face gives 1.12 J/m², as the mean of its two sides."]}, "run_times": {"this_property": ["The learned potential PET-OMat, first guess at the structure, which DFT may not use (8 atoms): 10 s on 4 vCPUs (AMD EPYC).", "The learned potential PET-OMat, screening and relaxations of candidate slabs, 3 runs (at most 112 atoms): from 22 s (1 face) to 2.5 min (13 faces) on 16 vCPUs, summing to 3.5 min.", "r²SCAN relaxation in a fixed cell, 5 runs (cell with vacuum): from 16 s (8 atoms, 80 k-points, 4 steps) to 4.0 min (48 atoms, 20 k-points, 5 steps) on 16 vCPUs, summing to 7.0 min.", "r²SCAN single point, 2 runs (8 atoms, 168 k-points, cell with vacuum): 48 to 49 s each on 4 vCPUs (AMD EPYC).", "r²SCAN single point, 7 runs: from 24 s (8 atoms, 980 k-points) to 3.5 min (48 atoms, 42 k-points, cell with vacuum) on 16 vCPUs (AMD EPYC), summing to 8.8 min.", "Together these used 5.2 vCPU-hours.", "These runs were for 5 cuts of its faces together."]}}